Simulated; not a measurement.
{"formula": "La2SiO4Se", "space_group": "Pbcm", "property": "large polarons", "method": {"name": "r²SCAN, by Fröhlich's model and Feynman's solution of it, from the band masses, the Born charges and the vibrations at Γ", "program": "dft", "known_error": "In our tests on six simple semiconductors and halides, the electrons' coupling lay within 20% of the value that follows from measurements in five (listed by Devreese, arXiv:cond-mat/0004497) and was half of it in CuCl (whose measured phonon we took from memory), and holes, edges of d or f bands and compounds of Pb, Bi or Po weren't tested."}, "notes": ["Spin–orbit coupling is left out. Where an edge is made of the levels of Se, other than s levels, it can change that carrier's mass severalfold, and the other values change with the mass.", "Masses are in electron masses, at the polar phonons' energy from each band edge, and α is the Fröhlich coupling. The model leaves out short-range forces, which can trap a carrier whatever its α.", "Here k is in the reciprocal vectors of the cell that is given.", "The remaining notes are on the crystal's structure and ground state.", "The gap in r²SCAN is typically 20 to 30% too narrow, by our tests."], "values": {"electron_frohlich_coupling": 6.3, "electron_polaron_binding_meV": null, "electron_polaron_mass_m_e": null, "hole_frohlich_coupling": null, "hole_polaron_binding_meV": null, "hole_polaron_mass_m_e": null, "mean_longitudinal_polar_phonon_meV": 35}, "structure": {"cell": {"a": 6.303, "b": 7.346, "c": 11.221}, "sites": [["La", "4c", 0.1067, 0.25, 0], ["La", "4d", 0.3754, 0.5381, 0.25], ["Si", "4c", 0.6114, 0.25, 0], ["O", "8e", 0.2341, 0.5789, 0.0325], ["O", "8e", 0.4529, 0.2313, 0.6154], ["Se", "4d", 0.0803, 0.8989, 0.25]], "relaxed_in": "r²SCAN", "starting_structure": "a calculated one from the Materials Project"}, "ground_state": {"method": "r²SCAN", "program": "dft", "energy_above_hull_meV_per_atom": 0, "magnetic_order": "none"}, "notes_on_the_results": {"notes": ["ε∞ is 4.85 and ε₀ is 25.4, and 1/ε∞ − 1/ε₀, as a mean over directions, is 0.165. The longitudinal polar modes that screen most lie between 8 and 115 meV. One mean stands for them only roughly.", "Electrons, at the zone-boundary point k = (0.5, 0, 0): the conductivity mass is 3.0, and α uses ⟨√m⟩² = 3.1. Summed over the polar modes, α is 6.30, and with a mean phonon of 35 meV the length √(ħ/2mω) is 6.0 Å. The polaron is bound by 247 meV, and its mass is 27. The polaron's binding and mass count as no value, since so strongly coupled a carrier may well trap itself and hop, which a large polaron's model doesn't describe.", "Holes, at Γ: their bands are flat in some direction, so they have no mass, and the model doesn't apply."]}, "run_times": {"this_property": ["r²SCAN DFPT Γ-point phonons, permittivity and Born charges with their ground state (32 atoms, 36 k-points, further k-points of its own for the field's response): 3.6 min on 16 vCPUs (AMD EPYC).", "r²SCAN single point with band energies, 2 runs (32 atoms, 16 k-points, bands at 56 k-points): 18 to 29 s each on 16 vCPUs (AMD EPYC).", "Together these used 70 vCPU-minutes."]}}